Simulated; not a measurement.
{"material": "amorphous Ti₇₅Bi₂₅ oxide", "nominal_atomic_percent": {"Bi": 8.7, "O": 65.22, "Ti": 26.09}, "how_its_cells_were_made": "The learned potential PET-MAD-S 1.6 cooled 6 melts of about 100 atoms (starting temperature 3200 to 3700 K) at 70 to 240 K/ps, with its pressure corrected to DFT's, to 45% of their starting temperature, and then to 300 K in a few ps. VASP, in r²SCAN+rVV10 without spin, then relaxed each glass's atoms and volume at 0 K. Springs kept the hot anions from pairing. So fast a quench leaves more disorder than a real glass has, and the composition may really crystallise or unmix.", "cell": "Number 2 of 6. One cell's values scatter about the glass's.", "atoms_in_the_cell": {"Bi": 10, "O": 67, "Ti": 26}, "structure": {"method": "A learned potential's quench, last relaxed in r²SCAN+rVV10 by our DFT code.", "cubic_cell_side_angstrom": 10.846, "positions_angstrom": {"Bi": [[10.67, 7.52, 10.05], [5.35, 5.14, 0.26], [1.12, 1.0, 0.98], [9.89, 5.21, 6.33], [8.19, 10.57, 2.89], [6.84, 3.15, 8.59], [2.11, 2.92, 6.08], [3.58, 2.37, 9.14], [7.16, 4.28, 3.73], [7.31, 7.18, 8.13]], "O": [[9.42, 0.89, 1.37], [5.25, 2.72, 10.34], [1.35, 8.5, 0.61], [4.78, 1.63, 5.96], [5.67, 10.71, 10.7], [0.57, 1.61, 9.02], [9.48, 0.37, 7.26], [7.71, 6.56, 3.55], [3.15, 2.98, 4.17], [9.58, 10.79, 4.64], [6.15, 5.42, 8.49], [4.36, 9.82, 7.2], [5.61, 7.13, 6.64], [7.98, 6.28, 6.27], [1.06, 3.07, 0.33], [2.48, 8.34, 6.7], [0.75, 5.49, 10.23], [6.33, 9.16, 2.11], [0.81, 4.12, 4.95], [3.01, 5.69, 3.93], [6.89, 1.73, 1.51], [0.87, 9.83, 5.6], [9.88, 5.32, 3.91], [4.84, 10.32, 4.8], [3.54, 8.84, 1.76], [3.53, 3.94, 1.61], [4.59, 0.44, 2.54], [5.47, 2.79, 3.53], [7.41, 0.8, 5.77], [0.32, 1.63, 5.99], [0.58, 7.32, 3.02], [9.43, 3.48, 10.0], [0.98, 4.74, 2.35], [7.24, 4.01, 0.03], [5.69, 5.09, 2.4], [0.55, 6.79, 5.47], [2.91, 6.39, 0.84], [0.89, 4.16, 7.9], [2.5, 0.68, 4.7], [7.77, 9.16, 10.24], [3.24, 9.78, 9.97], [0.64, 1.92, 2.98], [2.33, 0.24, 7.33], [2.72, 7.41, 9.15], [0.77, 9.48, 8.4], [5.84, 1.04, 8.28], [0.9, 10.24, 2.77], [9.23, 2.64, 4.23], [2.94, 4.41, 9.72], [5.2, 7.65, 3.93], [2.86, 8.89, 4.05], [8.64, 3.24, 6.79], [3.13, 5.46, 7.06], [4.87, 3.57, 7.64], [8.01, 1.26, 9.83], [9.11, 8.73, 2.45], [9.18, 3.7, 1.73], [9.7, 6.37, 1.14], [7.24, 6.5, 0.5], [0.51, 6.8, 8.01], [5.57, 5.0, 5.11], [7.43, 8.91, 5.03], [5.12, 7.8, 10.59], [9.56, 8.52, 6.83], [3.26, 1.39, 0.41], [7.14, 9.82, 7.62], [8.97, 5.99, 9.31]], "Ti": [[10.42, 3.52, 3.1], [1.72, 8.65, 2.45], [9.04, 1.77, 5.87], [6.99, 10.7, 9.4], [2.06, 5.7, 8.53], [2.05, 4.82, 0.81], [5.07, 1.2, 0.9], [4.97, 5.31, 6.87], [8.49, 9.85, 6.28], [5.7, 0.2, 6.61], [3.27, 8.12, 10.84], [4.71, 9.2, 3.2], [0.29, 3.42, 9.53], [8.37, 2.19, 0.65], [4.35, 1.46, 4.17], [3.01, 9.87, 5.62], [1.24, 5.76, 4.0], [0.48, 0.36, 7.69], [4.14, 4.33, 3.29], [9.43, 7.0, 2.82], [8.7, 5.18, 0.06], [6.67, 8.27, 0.55], [0.59, 8.17, 6.64], [6.63, 7.27, 4.98], [2.81, 9.41, 8.3], [0.6, 0.39, 4.36]]}}, "density": {"method": "The volume that VASP's r²SCAN+rVV10 gave after the learned potential's quench.", "known_error": "It was 4% from the measured density (root mean square) in 45 oxide glasses and dense films.", "g_per_cm3": 5.73}, "thermal_conductivity": {"method": "Calculated by the harmonic theory of Allen and Feldman, in r²SCAN+rVV10 without spin, by our plane-wave PAW DFT code. That relaxed the cell's atoms again at its volume, to 0.003 eV/Å, and found its force constants by perturbation theory, at 500 eV and Γ. They were interpolated to 4×4×4 wavevectors, with the long-ranged forces of the Born charges. A mode's diffusivity sums its couplings to the others by the heat flux, and we gave that sum's delta function a Gaussian's standard deviation of 1.1 meV, which is four spacings of the lower half of the modes. The modes have Bose–Einstein statistics, and the structure is frozen at every temperature. Anharmonicity, the long free paths of sound waves, any electrons' heat and a film's interfaces are left out.", "known_error": "It usually reads low, and it failed its check on films. For about 55 bulk oxide glasses at room temperature, it gave a median 0.8 of the measured value, and 0.65 to 1.1 for eight in ten. About a quarter of those were measured as diffusivities, which we multiplied by our own heat capacities. For 19 oxide and nitride films the median was 0.8 too, but that range was 0.5 to 1.6, and it predicted the changes between one laboratory's films no better than assuming none. In–Zn and In–Ga–Zn oxides read 0.45 to 0.75, and no oxide of Hf or Zr could be checked. Other temperatures are nearly unchecked, and the cold values can be much lower still, as Si₃N₄'s was at 100 K.", "at_300_k_w_per_m_k": 0.947, "along_x_y_and_z_at_300_k_w_per_m_k": [0.908, 0.936, 0.997], "by_temperature_w_per_m_k": {"100 K": 0.417, "150 K": 0.618, "200 K": 0.767, "250 K": 0.872, "300 K": 0.947, "400 K": 1.04, "500 K": 1.09, "600 K": 1.13}}, "dielectric_response": {"method": "Perturbation theory in r²SCAN+rVV10 by our DFT code, on a shifted 2×2×2 mesh, with the ions' part from the harmonic modes at Γ. One soft mode can dominate that part in a cell.", "known_error": "These weren't themselves checked against measurements. In 356 oxide cells both constants were a median 2% above those of a method in VASP, whose static constant erred by about 25% against measured oxides. That one was 1.6 to 1.8 times too high for five of nine films with much La or Zr, and only 0.4 to 0.6 of the four highest measured constants, those of Nb₂O₅, SrTa₂O₆, LaLuO₃ and a bismuth borate.", "electronic_dielectric_constant": 5.81, "static_dielectric_constant": 42.7, "mean_born_charges_e": {"Bi": 4.66, "O": -2.79, "Ti": 5.38}}, "notes_on_the_results": {"remarks": ["1 of the 6 melts showed Bragg peaks at first, and ended amorphous only when cooled again, faster."]}, "run_times": ["r²SCAN+rVV10 relaxation, perturbation theory with a field and Allen–Feldman sums in our DFT code (103 atoms): 603 s on 16 vCPUs (AMD EPYC)."]}